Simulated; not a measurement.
{"formula": "YNiCu4", "space_group": "P-6m2", "property": "optical response and colour of a metal", "method": {"name": "r²SCAN", "program": "dft", "known_error": "In our tests on 21 metals, its reflectance near 633 nm missed the measured one by 4 percentage points in the median, but by 19 to 28 in copper, TiN and AuAl₂, and in an earlier test by 38 in VN."}, "notes": ["The spectrum is that of independent particles, without local fields or spin–orbit coupling. The free electrons' damping isn't calculated, but taken as 0.1 eV. The transitions between bands are smeared by 0.1 eV, and their lifetimes, which would smooth peaks and dips, are left out.", "A reflectance is a flat surface's at normal incidence, and the colour is that of its mirror reflection in daylight. They and ε are means over polarisations. The film is free-standing and has that mean ε, and the sunlight is AM1.5G. The sphere is far smaller than the wavelength, and a value for a range is a mean over photon energy.", "r²SCAN puts the filled d bands of Cu too high, so any transitions from them begin too low, in a true metal by some tenths of an eV.", "The lowest plasmon is taken as the first energy at which ε₁ rises through zero with an ε₂ under 2, or under 5 if that zero is sharp. The strongest peak of energy loss can lie far higher. Over 8 eV ε₁ often grazes zero, so the plasmon can be many eV wide, and another zero could have counted. Its energy hasn't been tested against measurement."], "values": {"unscreened_plasma_energy_of_free_electrons_eV": 4.74, "least_unscreened_plasma_energy_over_polarisations_eV": 4.0, "polarisation_of_plasmon_and_onset": "along c", "lowest_plasmon_eV": 12.6, "interband_onset_eV": null, "reflectance_percent": {"450 nm": 59, "550 nm": 61, "633 nm": 60, "650 nm": 61}, "permittivity_at_633_nm": {"ε1": -6.5, "ε2": 16}, "interband_ε2": {"0.5 eV": 129, "0.75 eV": 61, "1 eV": 28, "1.25 eV": 18, "1.5 eV": 15, "2 eV": 16, "3 eV": 8.2, "5 eV": 5.3}, "plasmonic_quality_−ε1/ε2_at_633_nm": 0.41, "colour_CIELAB": {"L*": 82, "a*": -3, "b*": 2, "C*": 3}, "sunlight_absorbed_by_an_opaque_piece_percent": 31, "daylight_through_a_10_nm_film_percent": 27, "width_of_hyperbolic_range_eV": 0.0, "absorption_of_a_small_sphere_in_water_um2_per_um3": {"400 to 700 nm": 21, "700 to 1350 nm": 5.0}, "mean_interband_ε2_from_800_to_2500_nm": 42}, "structure": {"cell": {"a": 4.948, "c": 4.016}, "sites": [["Y", "1a", 0, 0, 0], ["Ni", "1c", "1/3", "2/3", 0], ["Cu", "1e", "2/3", "1/3", 0], ["Cu", "3k", 0.4991, 0.5009, 0.5]], "relaxed_in": "r²SCAN", "starting_structure": "a guess, made by putting other elements into another crystal's structure, and relaxing or resizing it with learned potentials"}, "ground_state": {"method": "r²SCAN", "program": "dft", "energy_above_hull_meV_per_atom": 0, "magnetic_order": "none"}, "notes_on_the_results": {"notes": ["The free electrons' plasma energy is 4.74 eV (4.0 across c and 6.0 along c). The plasmon is given for light polarised along c, where the crystal conducts best. That polarisation's ε₁ first rises through zero at 7.14 eV, but with an ε₂ of 2.3 that is too damped to count as a plasmon. With such a loss a zero counts only if its width is under a fifth of its energy, and this one's width is 4.24 eV. The lowest zero that is sharp, or has little loss, is the plasmon at 12.60 eV.", "For light polarised along c, the ε₂ of the transitions between bands is already over 1 at 0.3 eV, the lowest energy that is looked at, so no onset is given. A clear window, in which it stays under 1 just above the plasmon, is looked for only where the plasmon lies under 5 eV.", "At 633 nm, depending on the polarisation, it reflects 57% across c and 66% along c, a contrast of 8 points by the unrounded values.", "Between 0.5 and 5 eV, a small sphere of it in water absorbs with its most prominent peak at 3.96 eV, where its cross-section for each volume is 75 μm² per μm³ and ε is −1.7 + 3.9i for the polarisation that absorbs most. The sphere's plasmon needs ε₁ near −3.5 and a small ε₂.", "From 7.14 eV to 8 eV, the highest that is looked at, ε₁ is negative for one polarisation and positive for another. But to count as hyperbolic it has to be larger in size than ε₂ in both, and no such range is 0.05 eV wide. Within that stretch it comes nearest at 7.76 eV, where ε is −0.91 + 2.6i across c and 0.74 + 2.8i along c."]}, "run_times": {"this_property": ["r²SCAN single point with independent-particle optics (6 atoms, 891 k-points, 37 empty bands): 29 min on 4 vCPUs (AMD EPYC)."]}}